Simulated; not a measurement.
{"formula": "SrAg2V4O12", "space_group": "P4/nbm", "property": "infrared spectrum", "method": {"name": "r²SCAN, from the harmonic vibrations at Γ and the Born charges", "program": "dft", "known_error": "In our tests of r²SCAN on 200 measured infrared and Raman lines of 41 crystals, half of the frequencies were within 1.6% and nine in ten within 7%, soft ones worst, but no intensity was compared with a measurement."}, "notes": ["By symmetry, the optical modes are 6A1g + 5B1g + 7B2g + 13Eg, seen in Raman spectra alone; 9A2u + 15Eu, seen in infrared spectra alone; and 6A1u + 7A2g + 8B1u + 7B2u, seen in neither.", "Only a few kinds of bond are examined in naming a mode's motion, so it may also stretch others.", "The lines are at their harmonic, transverse frequencies. Stability away from Γ wasn't calculated. Intensities are areas, averaged over directions and for a mole of the formula as it's written. A relative one has the largest as 100, and is null where symmetry forbids the line. Brackets give the direction of the field that is absorbed. Only the main shares of the kinetic energy are given.", "The remaining notes are on the crystal's structure and ground state.", "r²SCAN puts Cu's and Ag's filled d levels too high, so such a compound's gap is typically 0.8 to 1.5 eV too narrow, and can close."], "values": {"infrared_active_lines": 24, "strongest_line_cm-1": 763, "its_intensity_km_per_mol": 8667, "total_intensity_km_per_mol": 15552, "highest_polar_longitudinal_frequency_cm-1": 965, "lines": [{"frequency_cm-1": 37, "symmetry": "A2g", "relative_intensity": null, "raman_active": false, "kinetic_energy": "O 58%, V 29%"}, {"frequency_cm-1": 53, "symmetry": "A2u (∥ c)", "relative_intensity": 0, "raman_active": false, "kinetic_energy": "Ag 93%"}, {"frequency_cm-1": 56, "symmetry": "Eu (⊥ c)", "relative_intensity": 0, "raman_active": false, "kinetic_energy": "Ag 85%"}, {"frequency_cm-1": 63, "symmetry": "B2u", "relative_intensity": null, "raman_active": false, "kinetic_energy": "Ag 74%"}, {"frequency_cm-1": 64, "symmetry": "B1u", "relative_intensity": null, "raman_active": false, "kinetic_energy": "Ag 100%"}, {"frequency_cm-1": 73, "symmetry": "Eg", "relative_intensity": null, "raman_active": true, "kinetic_energy": "V 40%, O 35%, Sr 25%", "motion": "shifts V₄O₁₂ groups"}, {"frequency_cm-1": 75, "symmetry": "Eu (⊥ c)", "relative_intensity": 0, "raman_active": false, "kinetic_energy": "Ag 58%, O 22%"}, {"frequency_cm-1": 84, "symmetry": "A2u (∥ c)", "relative_intensity": 0, "raman_active": false, "kinetic_energy": "Ag 49%, Sr 37%"}, {"frequency_cm-1": 88, "symmetry": "A2g", "relative_intensity": null, "raman_active": false, "kinetic_energy": "O 56%, V 41%"}, {"frequency_cm-1": 92, "symmetry": "B2g", "relative_intensity": null, "raman_active": true, "kinetic_energy": "O 57%, V 43%", "motion": "shifts V₄O₁₂ groups"}, {"frequency_cm-1": 96, "symmetry": "Eu (⊥ c)", "relative_intensity": 0, "raman_active": false, "kinetic_energy": "Ag 85%"}, {"frequency_cm-1": 96, "symmetry": "A1u", "relative_intensity": null, "raman_active": false, "kinetic_energy": "Ag 95%"}, {"frequency_cm-1": 99, "symmetry": "B1u", "relative_intensity": null, "raman_active": false, "kinetic_energy": "Ag 99%"}, {"frequency_cm-1": 110, "symmetry": "Eg", "relative_intensity": null, "raman_active": true, "kinetic_energy": "O 58%, V 37%", "motion": "turns V₄O₁₂ groups"}, {"frequency_cm-1": 112, "symmetry": "B2u", "relative_intensity": null, "raman_active": false, "kinetic_energy": "V 47%, O 46%"}, {"frequency_cm-1": 118, "symmetry": "A2u (∥ c)", "relative_intensity": 0, "raman_active": false, "kinetic_energy": "O 78%, V 16%", "motion": "bends V₄O₁₂ groups"}, {"frequency_cm-1": 118, "symmetry": "A2g", "relative_intensity": null, "raman_active": false, "kinetic_energy": "Sr 79%, O 18%"}, {"frequency_cm-1": 124, "symmetry": "B1g", "relative_intensity": null, "raman_active": true, "kinetic_energy": "V 57%, O 43%", "motion": "bends V₄O₁₂ groups"}, {"frequency_cm-1": 129, "symmetry": "Eu (⊥ c)", "relative_intensity": 0, "raman_active": false, "kinetic_energy": "O 44%, V 28%, Ag 26%"}, {"frequency_cm-1": 130, "symmetry": "A1u", "relative_intensity": null, "raman_active": false, "kinetic_energy": "V 57%, O 39%", "motion": "bends V₄O₁₂ groups"}, {"frequency_cm-1": 136, "symmetry": "B2g", "relative_intensity": null, "raman_active": true, "kinetic_energy": "O 82%, V 18%", "motion": "bends V₄O₁₂ groups"}, {"frequency_cm-1": 146, "symmetry": "A2u (∥ c)", "relative_intensity": 3, "raman_active": false, "kinetic_energy": "Sr 44%, O 28%, Ag 16%"}, {"frequency_cm-1": 146, "symmetry": "Eg", "relative_intensity": null, "raman_active": true, "kinetic_energy": "Sr 44%, O 32%, V 23%"}, {"frequency_cm-1": 156, "symmetry": "Eu (⊥ c)", "relative_intensity": 4, "raman_active": false, "kinetic_energy": "Sr 71%"}, {"frequency_cm-1": 171, "symmetry": "B1u", "relative_intensity": null, "raman_active": false, "kinetic_energy": "O 72%, V 27%", "motion": "bends V₄O₁₂ groups"}, {"frequency_cm-1": 180, "symmetry": "A2u (∥ c)", "relative_intensity": 0, "raman_active": false, "kinetic_energy": "O 83%, V 16%", "motion": "bends V₄O₁₂ groups"}, {"frequency_cm-1": 181, "symmetry": "B2u", "relative_intensity": null, "raman_active": false, "kinetic_energy": "O 48%, V 34%, Ag 18%", "motion": "bends V₄O₁₂ groups"}, {"frequency_cm-1": 188, "symmetry": "A1g", "relative_intensity": null, "raman_active": true, "kinetic_energy": "O 73%, V 27%", "motion": "bends V₄O₁₂ groups"}, {"frequency_cm-1": 189, "symmetry": "Eg", "relative_intensity": null, "raman_active": true, "kinetic_energy": "O 74%", "motion": "bends V₄O₁₂ groups"}, {"frequency_cm-1": 193, "symmetry": "B2g", "relative_intensity": null, "raman_active": true, "kinetic_energy": "O 91%", "motion": "bends V₄O₁₂ groups"}, {"frequency_cm-1": 205, "symmetry": "Eu (⊥ c)", "relative_intensity": 0, "raman_active": false, "kinetic_energy": "O 83%", "motion": "bends V₄O₁₂ groups"}, {"frequency_cm-1": 208, "symmetry": "Eg", "relative_intensity": null, "raman_active": true, "kinetic_energy": "O 84%", "motion": "bends V₄O₁₂ groups"}, {"frequency_cm-1": 221, "symmetry": "A2u (∥ c)", "relative_intensity": 0, "raman_active": false, "kinetic_energy": "O 81%", "motion": "bends V₄O₁₂ groups"}, {"frequency_cm-1": 234, "symmetry": "Eu (⊥ c)", "relative_intensity": 2, "raman_active": false, "kinetic_energy": "O 80%, V 19%", "motion": "bends V₄O₁₂ groups"}, {"frequency_cm-1": 238, "symmetry": "Eg", "relative_intensity": null, "raman_active": true, "kinetic_energy": "O 85%", "motion": "bends V₄O₁₂ groups"}, {"frequency_cm-1": 249, "symmetry": "A2g", "relative_intensity": null, "raman_active": false, "kinetic_energy": "O 52%, V 46%", "motion": "bends V₄O₁₂ groups"}, {"frequency_cm-1": 249, "symmetry": "Eu (⊥ c)", "relative_intensity": 0, "raman_active": false, "kinetic_energy": "O 65%, V 33%", "motion": "bends V₄O₁₂ groups"}, {"frequency_cm-1": 251, "symmetry": "B2g", "relative_intensity": null, "raman_active": true, "kinetic_energy": "O 77%, V 23%", "motion": "bends V₄O₁₂ groups"}, {"frequency_cm-1": 252, "symmetry": "B2u", "relative_intensity": null, "raman_active": false, "kinetic_energy": "O 70%, V 29%", "motion": "bends V₄O₁₂ groups"}, {"frequency_cm-1": 256, "symmetry": "B1u", "relative_intensity": null, "raman_active": false, "kinetic_energy": "O 91%", "motion": "bends V₄O₁₂ groups"}, {"frequency_cm-1": 264, "symmetry": "A1g", "relative_intensity": null, "raman_active": true, "kinetic_energy": "O 85%", "motion": "bends V₄O₁₂ groups"}, {"frequency_cm-1": 265, "symmetry": "B1g", "relative_intensity": null, "raman_active": true, "kinetic_energy": "O 97%", "motion": "bends V₄O₁₂ groups"}, {"frequency_cm-1": 270, "symmetry": "Eg", "relative_intensity": null, "raman_active": true, "kinetic_energy": "O 69%, V 29%", "motion": "bends V₄O₁₂ groups"}, {"frequency_cm-1": 287, "symmetry": "A2g", "relative_intensity": null, "raman_active": false, "kinetic_energy": "O 73%, V 24%", "motion": "bends V₄O₁₂ groups"}, {"frequency_cm-1": 287, "symmetry": "Eu (⊥ c)", "relative_intensity": 0, "raman_active": false, "kinetic_energy": "O 90%", "motion": "bends V₄O₁₂ groups"}, {"frequency_cm-1": 296, "symmetry": "A1u", "relative_intensity": null, "raman_active": false, "kinetic_energy": "O 93%", "motion": "bends V₄O₁₂ groups"}, {"frequency_cm-1": 329, "symmetry": "B1g", "relative_intensity": null, "raman_active": true, "kinetic_energy": "O 89%", "motion": "bends V₄O₁₂ groups"}, {"frequency_cm-1": 332, "symmetry": "B2u", "relative_intensity": null, "raman_active": false, "kinetic_energy": "O 75%, V 24%", "motion": "bends V₄O₁₂ groups"}, {"frequency_cm-1": 336, "symmetry": "Eu (⊥ c)", "relative_intensity": 4, "raman_active": false, "kinetic_energy": "O 80%, V 19%", "motion": "bends V₄O₁₂ groups"}, {"frequency_cm-1": 340, "symmetry": "B1u", "relative_intensity": null, "raman_active": false, "kinetic_energy": "O 96%", "motion": "bends V₄O₁₂ groups"}, {"frequency_cm-1": 349, "symmetry": "A1g", "relative_intensity": null, "raman_active": true, "kinetic_energy": "O 91%", "motion": "bends V₄O₁₂ groups"}, {"frequency_cm-1": 357, "symmetry": "Eg", "relative_intensity": null, "raman_active": true, "kinetic_energy": "O 87%", "motion": "bends V₄O₁₂ groups"}, {"frequency_cm-1": 360, "symmetry": "A2u (∥ c)", "relative_intensity": 0, "raman_active": false, "kinetic_energy": "O 77%, V 22%", "motion": "bends V₄O₁₂ groups"}, {"frequency_cm-1": 362, "symmetry": "B2g", "relative_intensity": null, "raman_active": true, "kinetic_energy": "O 83%, V 17%", "motion": "bends V₄O₁₂ groups"}, {"frequency_cm-1": 363, "symmetry": "Eg", "relative_intensity": null, "raman_active": true, "kinetic_energy": "O 91%", "motion": "bends V₄O₁₂ groups"}, {"frequency_cm-1": 367, "symmetry": "Eu (⊥ c)", "relative_intensity": 2, "raman_active": false, "kinetic_energy": "O 91%", "motion": "bends V₄O₁₂ groups"}, {"frequency_cm-1": 369, "symmetry": "B1u", "relative_intensity": null, "raman_active": false, "kinetic_energy": "O 88%", "motion": "bends V₄O₁₂ groups"}, {"frequency_cm-1": 375, "symmetry": "A1g", "relative_intensity": null, "raman_active": true, "kinetic_energy": "O 99%", "motion": "bends V₄O₁₂ groups"}, {"frequency_cm-1": 380, "symmetry": "A1u", "relative_intensity": null, "raman_active": false, "kinetic_energy": "O 93%", "motion": "bends V₄O₁₂ groups"}, {"frequency_cm-1": 526, "symmetry": "B1u", "relative_intensity": null, "raman_active": false, "kinetic_energy": "O 73%, V 27%", "motion": "stretches V–O symmetrically"}, {"frequency_cm-1": 531, "symmetry": "A1g", "relative_intensity": null, "raman_active": true, "kinetic_energy": "O 72%, V 28%", "motion": "stretches V–O symmetrically"}, {"frequency_cm-1": 563, "symmetry": "Eu (⊥ c)", "relative_intensity": 5, "raman_active": false, "kinetic_energy": "O 59%, V 41%", "motion": "stretches V–O"}, {"frequency_cm-1": 564, "symmetry": "Eg", "relative_intensity": null, "raman_active": true, "kinetic_energy": "O 59%, V 41%", "motion": "stretches V–O"}, {"frequency_cm-1": 603, "symmetry": "A2u (∥ c)", "relative_intensity": 1, "raman_active": false, "kinetic_energy": "V 55%, O 45%", "motion": "stretches V–O"}, {"frequency_cm-1": 616, "symmetry": "B2g", "relative_intensity": null, "raman_active": true, "kinetic_energy": "V 55%, O 45%", "motion": "stretches V–O"}, {"frequency_cm-1": 651, "symmetry": "A2g", "relative_intensity": null, "raman_active": false, "kinetic_energy": "O 80%, V 20%", "motion": "stretches V–O antisymmetrically"}, {"frequency_cm-1": 652, "symmetry": "B2u", "relative_intensity": null, "raman_active": false, "kinetic_energy": "O 80%, V 20%", "motion": "stretches V–O antisymmetrically"}, {"frequency_cm-1": 763, "symmetry": "Eu (⊥ c)", "relative_intensity": 100, "raman_active": false, "kinetic_energy": "O 79%, V 21%", "motion": "stretches V–O"}, {"frequency_cm-1": 772, "symmetry": "Eg", "relative_intensity": null, "raman_active": true, "kinetic_energy": "O 73%, V 27%", "motion": "stretches V–O"}, {"frequency_cm-1": 776, "symmetry": "B1g", "relative_intensity": null, "raman_active": true, "kinetic_energy": "O 74%, V 26%", "motion": "stretches V–O"}, {"frequency_cm-1": 858, "symmetry": "A1u", "relative_intensity": null, "raman_active": false, "kinetic_energy": "O 90%", "motion": "stretches V–O"}, {"frequency_cm-1": 871, "symmetry": "A2g", "relative_intensity": null, "raman_active": false, "kinetic_energy": "O 64%, V 36%", "motion": "stretches V–O antisymmetrically"}, {"frequency_cm-1": 889, "symmetry": "B2u", "relative_intensity": null, "raman_active": false, "kinetic_energy": "O 66%, V 34%", "motion": "stretches V–O antisymmetrically"}, {"frequency_cm-1": 892, "symmetry": "Eu (⊥ c)", "relative_intensity": 18, "raman_active": false, "kinetic_energy": "O 67%, V 33%", "motion": "stretches V–O antisymmetrically"}, {"frequency_cm-1": 894, "symmetry": "A2u (∥ c)", "relative_intensity": 36, "raman_active": false, "kinetic_energy": "O 64%, V 36%", "motion": "stretches V–O antisymmetrically"}, {"frequency_cm-1": 896, "symmetry": "B1g", "relative_intensity": null, "raman_active": true, "kinetic_energy": "O 96%", "motion": "stretches V–O"}, {"frequency_cm-1": 907, "symmetry": "Eg", "relative_intensity": null, "raman_active": true, "kinetic_energy": "O 79%, V 21%", "motion": "stretches V–O"}, {"frequency_cm-1": 910, "symmetry": "B2g", "relative_intensity": null, "raman_active": true, "kinetic_energy": "O 65%, V 35%", "motion": "stretches V–O antisymmetrically"}, {"frequency_cm-1": 921, "symmetry": "Eu (⊥ c)", "relative_intensity": 1, "raman_active": false, "kinetic_energy": "O 84%, V 16%", "motion": "stretches V–O"}, {"frequency_cm-1": 927, "symmetry": "A1u", "relative_intensity": null, "raman_active": false, "kinetic_energy": "O 82%, V 18%", "motion": "stretches V–O symmetrically"}, {"frequency_cm-1": 927, "symmetry": "Eg", "relative_intensity": null, "raman_active": true, "kinetic_energy": "O 74%, V 25%", "motion": "stretches V–O antisymmetrically"}, {"frequency_cm-1": 941, "symmetry": "B1u", "relative_intensity": null, "raman_active": false, "kinetic_energy": "O 79%, V 21%", "motion": "stretches V–O symmetrically"}, {"frequency_cm-1": 944, "symmetry": "A1g", "relative_intensity": null, "raman_active": true, "kinetic_energy": "O 79%, V 21%", "motion": "stretches V–O symmetrically"}]}, "structure": {"origin_choice": 2, "cell": {"a": 10.543, "c": 4.976}, "sites": [["Ag", "4e", 0, 0, 0], ["Sr", "2a", 0.25, 0.25, 0], ["V", "8l", 0.5332, 0.25, 0.5], ["O", "8m", 0.1336, 0.8664, 0.3458], ["O", "16n", 0.0529, 0.1796, 0.2652]], "relaxed_in": "r²SCAN", "starting_structure": "a calculated one from the Materials Project"}, "ground_state": {"method": "r²SCAN", "program": "dft", "energy_above_hull_meV_per_atom": 0, "magnetic_order": "none"}, "notes_on_the_results": {"notes": ["The Born charges, as means over directions and each element's atoms, are 1.26 for Ag, 3.13 for Sr, 3.94 for V and −1.79 for O. A line's dipole needn't follow from the mean Born charges, since their principal values run from 3.03 to 4.68 for V and from −4.50 to −0.43 for O."]}, "run_times": {"this_property": ["r²SCAN DFPT Γ-point phonons, permittivity and Born charges with their ground state (38 atoms, 32 k-points, further k-points of its own for the field's response): 1.8 min on 16 vCPUs (AMD EPYC)."]}}